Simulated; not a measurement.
{"property": "hyperfine couplings of a paramagnetic defect, as ESR and ENDOR would see them", "host": "α-Al₂O₃", "formula": "Al2O3", "defect": "Se on a site of O", "symbol": "Se_O", "charge": 1, "spin_S": "1/2", "method": "Every coupling is calculated by DFT, and not measured, in the plane-wave PAW program VASP 6.6.1 (a patched build), with the tensors as in Szász, Hornos, Marsman and Gali (Phys. Rev. B 88, 075202). Each is under its method's name: the screened hybrid HSE06; DD-PBE0, an unscreened hybrid with a share of 1/ε∞ = 0.322 of exact exchange (with ε∞ from r²SCAN in our DFT code); the meta-GGA r²SCAN; or the GGA PBEsol. With less exact exchange a trapped carrier tends to spread further. The cell has 190 sites, on r²SCAN's lattice from our DFT code, with the Γ point alone, a cutoff of 400 eV and the PAW files Al_GW, O and Se_GW. The starting structure and the spin came from an earlier search over sites, shapes and spins, in r²SCAN and HSE06 in our DFT code. HSE06 relaxed it at that spin, aiming at forces under 0.05 eV/Å. Each method was then made self-consistent at that one structure and spin, from HSE06's orbitals. The contact term includes VASP's perturbative term for the core's polarisation at O, which VASP finds with a GGA's potential in every method. It leaves out the frozen core's polarisation at Al and Se. The calculation is scalar-relativistic, with no spin–orbit coupling, and so has no g shift and no orbital term. It has no vibrations either. Nuclear spins, moments and abundances are from EasySpin's table, after Stone (IAEA INDC(NDS)-0658 and 0650).", "lab_check": "For nuclei other than transition-metal guests' own, the method passed its check against 73 measured couplings of 45 centres: HSE06's median error in a coupling's size was 7%, with 65 within 30%. DD-PBE0's was 7%, r²SCAN's 10% and PBEsol's 19%. HSE06's median error in 16 measured quadrupole couplings' sizes was 8%, and 58 of 71 centres had the point group of their source's model. Signs weren't checked, and many of the measured values were read from abstracts or from others' tables. Another 8 measured centres have no finished calculation.", "known_error": "In tests in HSE06 on a few centres, the largest coupling of the atom with the most spin changed by up to 7% in a cell twice as large (5 centres, in SiC, AlN, Si₃N₄ and HfO₂), by up to 3% with a higher cutoff and finer grids (9 centres), and by under 1% when relaxed further (10). In the first two of those tests, weaker couplings changed by up to 11% and 6%. All of those were at the Γ point. For five more centres in smaller cells of InGaZnO₄, In₂O₃ and ZnO, three of them at a mean-value point, the higher cutoff and finer grids changed none by over 4%. In narrower gaps the spin reaches further, and the errors are larger: for Se⁺ in Si, in PBEsol, 512 sites on a mesh changed the nearest Si's coupling by about 20%, and a weaker one by over a factor of two. Each PAW file was tested on a few small radicals or free ions, against all-electron X2C in PySCF in the same functional, with the coupling's operator by our own code. Each isotope below has VASP's error in a for the worst test with s-like spin, and for the worst with pure p or d spin, whose a comes from polarisation alone, where there was such a test. Those errors are percentages of the all-electron HSE06 value, and a positive one lies on the side away from zero. With p or d spin, much of r²SCAN's and PBEsol's difference from HSE06 in a is this error in the core's treatment, so b and the atoms' spins compare the functionals more fairly. The field gradients weren't tested in that way. Quadrupole couplings of B, Zn, Ga, Ge and In may be somewhat off. Searching 47 defects again, with three times the random moves, found a state that was over 0.1 eV lower at 5 of their 154 stable charges (3%), all in oxides.", "definitions": "Couplings are for H = S·A·I, with the state's whole spin S, and include the sign of the isotope's magnetic moment. The isotropic part a is the contact term. The axial part b is half of the dipolar principal value of largest size, so an axial tensor has a + 2b along its axis and a − b across it. At g = 2, 28.0 MHz splits a line by 1 mT. Vzz is the electric field gradient's principal value of largest size, and η is |Vxx − Vyy|/|Vzz|. In the methods other than HSE06, b and Vzz are from the principal values whose axes lie nearest to HSE06's. An atom's spin is the net spin, in electrons, of all the space that is nearer to it than to any other atom, so a vacancy's is shared among its neighbours. The parts by angular momentum are those within its PAW sphere, which misses much of a diffuse orbital and can take in some of a neighbour's. Places are in Å from the defect's middle. They and the axes are in the Cartesian frame of the primitive cell below. A small v is a vacancy.", "notes": ["In the search this charge was never the lowest, at any Fermi level in the gap, so it would be seen only out of equilibrium, as after light or irradiation.", "A list of an atom's neighbours stops at twelve, so more can lie within its range of lengths.", "The quadrupole coupling of Al may be somewhat too small, through its PAW file."], "structure_in_HSE06": {"in_words": "One Se lies on a 4-fold site of O, with 4 Al at 2.18 to 2.33 Å and 8 O at 2.68 to 2.78 Å.", "atoms_as_element_x_y_z_spin": ["Se 0.00 0.00 0.00 0.61", "Al -1.94 0.02 1.00 0.00", "Al 0.99 -1.66 -1.01 0.00", "Al 0.82 1.63 1.45 0.02", "Al 1.01 1.52 -1.45 0.02"]}, "spin_on_all_atoms_by_element": {"HSE06": {"Al": 0.05, "O": 0.34, "Se": 0.61}, "DD-PBE0": {"Al": 0.05, "O": 0.33, "Se": 0.62}, "r²SCAN": {"Al": 0.05, "O": 0.38, "Se": 0.58}, "PBEsol": {"Al": 0.06, "O": 0.41, "Se": 0.53}}, "isotopes": {"⁷⁷Se": {"I": "1/2", "γ/2π_MHz/T": 8.157, "natural_abundance_percent": 7.63, "tests_on_radicals": {"with s-like spin": {"all_electron_a_in_HSE06_MHz": 1098, "VASP's_error_percent": {"HSE06": 2, "r²SCAN": -3, "PBEsol": 5}}, "with pure p spin": {"all_electron_a_in_HSE06_MHz": -26.3, "VASP's_error_percent": {"HSE06": 36, "r²SCAN": 220, "PBEsol": -86}}, "VASP's_error_in_b_in_HSE06_percent": 2}}, "¹⁷O": {"I": "5/2", "γ/2π_MHz/T": -5.774, "Q_barn": -0.0256, "natural_abundance_percent": 0.038, "tests_on_radicals": {"with s-like spin": {"all_electron_a_in_HSE06_MHz": -275, "VASP's_error_percent": {"HSE06": 3, "r²SCAN": 15, "PBEsol": 6}}, "with pure p spin": {"all_electron_a_in_HSE06_MHz": -58.8, "VASP's_error_percent": {"HSE06": 5, "r²SCAN": 69, "PBEsol": 19}}, "VASP's_error_in_b_in_HSE06_percent": 2}}, "²⁷Al": {"I": "5/2", "γ/2π_MHz/T": 11.103, "Q_barn": 0.1466, "natural_abundance_percent": 100.0, "tests_on_radicals": {"with s-like spin": {"all_electron_a_in_HSE06_MHz": 640, "VASP's_error_percent": {"HSE06": -1, "r²SCAN": -5, "PBEsol": 0}}, "with pure p spin": {"all_electron_a_in_HSE06_MHz": -118, "VASP's_error_percent": {"HSE06": 4, "r²SCAN": 11, "PBEsol": -4}}, "VASP's_error_in_b_in_HSE06_percent": 0}}}, "about_the_shells": "No symmetry was imposed on the runs. The approximate point group has those of the crystal's operations that keep the nearby atoms within 0.07 Å (0.2 Å in a flexible network, if its bonds match), and the main spins and their couplings within 15%, in HSE06 or on a mesh if one was run. Spins and tensors are averaged over it, since the supercell and its k-point often have less symmetry than the defect. Where they split like nuclei by more than that, the group found is too low. A shell is the nuclei of one element that lie about as far from the defect's middle and whose principal values match within about 5% of the largest, by symmetry or by chance. Its values are their mean, and its place, neighbours and axis are those of one of them. Only the defect's own atoms, those with the most spin and the most strongly coupled are given, and none that lies nearly as close to the defect's image in the next cell. The values are for one frozen structure, whose spin can be gathered on fewer atoms than ESR finds. A real centre that hops or tunnels between like distortions shows their average, and one on another of the host's sites may differ.", "approximate_point_group": "C2", "shells": [{"nucleus": "⁷⁷Se", "count": 1, "role": "the defect's own and the one with the most spin in HSE06", "place_Å": "0.00 0.00 0.00", "neighbours": "4 Al at 2.18 to 2.33 Å", "spin_on_each_atom": {"HSE06": 0.608, "DD-PBE0": 0.625, "r²SCAN": 0.577, "PBEsol": 0.529}, "spin_in_its_sphere_in_HSE06": {"s": 0.01, "p": 0.46, "d": 0.002}, "isotropic_a_MHz": {"HSE06": 31.3, "DD-PBE0": 23.6, "r²SCAN": 75.5}, "axial_b_MHz": {"HSE06": 386, "DD-PBE0": 396, "r²SCAN": 370, "PBEsol": 340}, "principal_values_in_HSE06_MHz": [804, -357, -353], "axis_of_b_in_HSE06": "0.44 -0.25 0.86"}, {"nucleus": "¹⁷O", "count": 2, "place_Å": "-0.76 1.53 -2.12", "from_the_nearest_atom_with_the_most_spin_Å": 2.72, "neighbours": "4 Al at 1.89 to 2.05 Å", "spin_on_each_atom": {"HSE06": 0.082, "DD-PBE0": 0.081, "r²SCAN": 0.086, "PBEsol": 0.088}, "spin_in_its_sphere_in_HSE06": {"s": 0.004, "p": 0.065}, "isotropic_a_MHz": {"HSE06": -33.6, "DD-PBE0": -35.6, "r²SCAN": -36.6, "PBEsol": -26.6}, "core's_part_of_a_in_HSE06_MHz": 10.5, "axial_b_MHz": {"HSE06": -13.1, "DD-PBE0": -12.8, "r²SCAN": -13.8, "PBEsol": -13.5}, "principal_values_in_HSE06_MHz": [-59.8, -20.6, -20.5], "axis_of_b_in_HSE06": "0.23 -0.60 0.76", "quadrupole_coupling_eQVzz/h_MHz": {"HSE06": 2.06, "DD-PBE0": 2.07, "r²SCAN": 1.96, "PBEsol": 1.92}, "η_in_HSE06": 0.68}, {"nucleus": "¹⁷O", "count": 2, "place_Å": "-0.59 -1.38 -2.22", "from_the_nearest_atom_with_the_most_spin_Å": 2.68, "neighbours": "4 Al at 1.87 to 2.01 Å", "spin_on_each_atom": {"HSE06": 0.043, "DD-PBE0": 0.041, "r²SCAN": 0.049, "PBEsol": 0.054}, "spin_in_its_sphere_in_HSE06": {"s": 0.002, "p": 0.035}, "isotropic_a_MHz": {"HSE06": -11.4, "DD-PBE0": -12.1, "r²SCAN": -13.1, "PBEsol": -8.41}, "core's_part_of_a_in_HSE06_MHz": 5.91, "axial_b_MHz": {"HSE06": -7.41, "DD-PBE0": -7.07, "r²SCAN": -8.43, "PBEsol": -8.61}, "principal_values_in_HSE06_MHz": [-26.2, -3.99, -3.91], "axis_of_b_in_HSE06": "0.13 0.62 0.77", "quadrupole_coupling_eQVzz/h_MHz": {"HSE06": 2.8, "DD-PBE0": 2.86, "r²SCAN": 2.64, "PBEsol": 2.47}, "η_in_HSE06": 0.2}, {"nucleus": "²⁷Al", "count": 2, "place_Å": "1.01 1.52 -1.45", "from_the_nearest_atom_with_the_most_spin_Å": 2.33, "neighbours": "5 O at 1.76 to 2.12 Å and 1 Se at 2.33 Å", "spin_on_each_atom": {"HSE06": 0.023, "DD-PBE0": 0.024, "r²SCAN": 0.022, "PBEsol": 0.023}, "spin_in_its_sphere_in_HSE06": {"s": 0.001, "p": 0.005, "d": 0.004}, "isotropic_a_MHz": {"HSE06": 9.63, "DD-PBE0": 9.36, "r²SCAN": 10.1, "PBEsol": 14.1}, "axial_b_MHz": {"HSE06": 3.48, "DD-PBE0": 3.56, "r²SCAN": 3.3, "PBEsol": 3.25}, "principal_values_in_HSE06_MHz": [16.6, 6.34, 5.97], "axis_of_b_in_HSE06": "-0.43 -0.62 0.66", "quadrupole_coupling_eQVzz/h_MHz": {"HSE06": -9.18, "DD-PBE0": -9.18, "r²SCAN": -8.98, "PBEsol": -9.18}, "η_in_HSE06": 0.67}, {"nucleus": "²⁷Al", "count": 2, "place_Å": "0.99 -1.66 -1.01", "from_the_nearest_atom_with_the_most_spin_Å": 2.18, "neighbours": "5 O at 1.75 to 2.11 Å and 1 Se at 2.18 Å", "spin_on_each_atom": {"HSE06": -0.002, "DD-PBE0": -0.002, "r²SCAN": -0.004, "PBEsol": 0.0}, "spin_in_its_sphere_in_HSE06": {"s": -0.002, "p": -0.003, "d": -0.001}, "isotropic_a_MHz": {"HSE06": -16.2, "DD-PBE0": -16.7, "r²SCAN": -16.4, "PBEsol": -12.3}, "axial_b_MHz": {"HSE06": 0.16, "DD-PBE0": 0.18, "r²SCAN": 0.12, "PBEsol": 0.18}, "principal_values_in_HSE06_MHz": [-16.4, -16.3, -15.9], "axis_of_b_in_HSE06": "-0.21 0.38 0.90", "quadrupole_coupling_eQVzz/h_MHz": {"HSE06": -12.9, "DD-PBE0": -12.9, "r²SCAN": -12.7, "PBEsol": -12.7}, "η_in_HSE06": 0.5}, {"nucleus": "¹⁷O", "count": 2, "place_Å": "1.62 -0.07 -2.24", "from_the_nearest_atom_with_the_most_spin_Å": 2.77, "neighbours": "4 Al at 1.83 to 2.11 Å", "spin_on_each_atom": {"HSE06": 0.014, "DD-PBE0": 0.013, "r²SCAN": 0.015, "PBEsol": 0.017}, "spin_in_its_sphere_in_HSE06": {"s": 0.001, "p": 0.011}, "isotropic_a_MHz": {"HSE06": -5.86, "DD-PBE0": -6.11, "r²SCAN": -6.26, "PBEsol": -4.95}, "core's_part_of_a_in_HSE06_MHz": 1.79, "axial_b_MHz": {"HSE06": -2.65, "DD-PBE0": -2.57, "r²SCAN": -2.91, "PBEsol": -2.92}, "principal_values_in_HSE06_MHz": [-11.2, -3.3, -3.12], "axis_of_b_in_HSE06": "-0.60 0.22 0.77", "quadrupole_coupling_eQVzz/h_MHz": {"HSE06": 2.46, "DD-PBE0": 2.46, "r²SCAN": 2.34, "PBEsol": 2.28}, "η_in_HSE06": 0.68}, {"nucleus": "¹⁷O", "count": 2, "place_Å": "-2.53 1.47 0.04", "from_the_nearest_atom_with_the_most_spin_Å": 2.92, "neighbours": "4 Al at 1.83 to 1.98 Å", "spin_on_each_atom": {"HSE06": 0.012, "DD-PBE0": 0.012, "r²SCAN": 0.013, "PBEsol": 0.014}, "spin_in_its_sphere_in_HSE06": {"p": 0.009}, "isotropic_a_MHz": {"HSE06": -3.48, "DD-PBE0": -3.77, "r²SCAN": -3.86, "PBEsol": -2.51}, "core's_part_of_a_in_HSE06_MHz": 1.57, "axial_b_MHz": {"HSE06": -2.18, "DD-PBE0": -2.14, "r²SCAN": -2.41, "PBEsol": -2.32}, "principal_values_in_HSE06_MHz": [-7.85, -1.31, -1.28], "axis_of_b_in_HSE06": "0.81 -0.58 -0.11", "quadrupole_coupling_eQVzz/h_MHz": {"HSE06": -2.53, "DD-PBE0": -2.54, "r²SCAN": -2.48, "PBEsol": -2.4}, "η_in_HSE06": 0.88}, {"nucleus": "²⁷Al", "count": 2, "place_Å": "3.22 0.09 3.48", "from_the_nearest_atom_with_the_most_spin_Å": 4.74, "neighbours": "6 O at 1.85 to 2.04 Å", "spin_on_each_atom": {"HSE06": 0.005, "DD-PBE0": 0.004, "r²SCAN": 0.005, "PBEsol": 0.006}, "spin_in_its_sphere_in_HSE06": {"s": 0.001, "p": 0.002, "d": 0.001}, "isotropic_a_MHz": {"HSE06": 4.78, "DD-PBE0": 4.49, "r²SCAN": 5.92, "PBEsol": 7.12}, "axial_b_MHz": {"HSE06": 1.18, "DD-PBE0": 1.14, "r²SCAN": 1.27, "PBEsol": 1.34}, "principal_values_in_HSE06_MHz": [7.15, 3.61, 3.58], "axis_of_b_in_HSE06": "0.75 -0.01 0.66", "quadrupole_coupling_eQVzz/h_MHz": {"HSE06": 3.15, "DD-PBE0": 3.18, "r²SCAN": 3.01, "PBEsol": 2.99}, "η_in_HSE06": 0.32}], "agreement_between_methods": {"about": "Each is against HSE06. The overlap is 1 − Σ|s − s′|/Σ(|s| + |s′|) over all atoms, and is 1 where their spins are the same. The counts and the mean are over the shells above that have a principal value of 5 MHz or more in HSE06, and the mean is of the changes' sizes, in the principal value whose axis lies nearest to that of HSE06's largest.", "DD-PBE0": {"overlap_of_the_atoms'_spins": 0.98, "shells_with_the_same_sign_of_a": "8 of 8", "same_strongest_shell": true, "mean_change_in_the_largest_principal_value_percent": 2}, "r²SCAN": {"overlap_of_the_atoms'_spins": 0.96, "shells_with_the_same_sign_of_a": "8 of 8", "same_strongest_shell": true, "mean_change_in_the_largest_principal_value_percent": 8}, "PBEsol": {"overlap_of_the_atoms'_spins": 0.92, "shells_with_the_same_sign_of_a": "8 of 8", "same_strongest_shell": true, "mean_change_in_the_largest_principal_value_percent": 15}}, "host_crystal": {"space_group": "R-3c", "primitive_cell_Å": ["-4.7596 0.0000 0.0000", "2.3798 -4.1219 0.0000", "-2.3798 1.3740 4.3321"], "supercell_matrix": [[-2, -3, -1], [0, 2, -1], [3, 0, -1]], "nearest_image_Å": 12.7}, "run_times": ["a rough start in PBEsol or PBEsol+U, an HSE06 relaxation, and the couplings in HSE06 and then in the three other methods, in VASP (190 atoms): 2,304 s on 16 vCPUs (AMD EPYC)."]}